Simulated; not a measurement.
{"formula": "CaSe2O6", "space_group": "P2_1/c", "property": "effective masses", "method": {"name": "r²SCAN without spin–orbit coupling or phonons, as the bare bands' conductivity masses, averaged over each edge's carriers at 300 K", "program": "The DFT code and BoltzTraP2 26.3.1", "known_error": "We have no test on bands as narrow as its holes', whose masses depend strongly on the functional, and whose real carriers often hop as small polarons, while in our tests the electrons' masses of 12 semiconductors were 8% off HSE06's."}, "notes": ["A carrier's mass is the harmonic mean over directions.", "The distance to the next band is the least at one k-point, among the states within 0.1 eV of the edge.", "Coordinates of k are in the reciprocal axes of the conventional cell.", "The remaining notes are on the crystal's structure and ground state.", "The gap in r²SCAN is typically 20 to 30% too narrow, by our tests."], "values": {"electron_mass_mₑ": 2.7, "electron_masses_by_direction_mₑ": {"at 16° from a": 1.3, "at 16° from the normal to the ab plane": 4.0, "along b": 11}, "electron_density_of_states_mass_mₑ": 4.1, "effective_density_of_conduction_states_at_300_K_per_cm3": 2.1e+20, "conduction_bottom_at": "zone-boundary point k = (0.5, 0, 0)", "distance_to_the_next_conduction_band_eV": 0.0, "hole_mass_mₑ": 3.6, "hole_masses_by_direction_mₑ": {"at 16° from the normal to the bc plane": 2.2, "along b": 3.8, "at 16° from c": 7.8}, "hole_density_of_states_mass_mₑ": 3.4, "effective_density_of_valence_states_at_300_K_per_cm3": 1.6e+20, "valence_top_at": "Γ", "distance_to_the_next_valence_band_eV": 0.0}, "structure": {"cell": {"a": 6.961, "b": 12.671, "c": 8.421, "beta": 125.73}, "sites": [["Ca", "4e", 0.1111, 0.0878, 0.2166], ["Se", "4e", 0.2293, 0.1403, 0.859], ["Se", "4e", 0.3937, 0.6684, 0.7613], ["O", "4e", 0.0359, 0.2296, 0.7126], ["O", "4e", 0.1515, 0.0226, 0.7669], ["O", "4e", 0.1879, 0.5765, 0.6288], ["O", "4e", 0.3035, 0.1511, 0.0812], ["O", "4e", 0.3966, 0.1049, 0.5437], ["O", "4e", 0.4979, 0.1728, 0.9025]], "relaxed_in": "r²SCAN", "starting_structure": "a calculated one from the Alexandria database"}, "ground_state": {"method": "r²SCAN", "program": "dft", "energy_above_hull_meV_per_atom": 51, "magnetic_order": "none"}, "run_times": {"this_property": ["r²SCAN single point with band energies, 5 runs (36 atoms, 18 k-points): from 20 s (bands at 36 k-points) to 96 s (bands at 320 k-points) on 16 vCPUs (AMD EPYC), summing to 5.0 min.", "r²SCAN single point with band energies (36 atoms, 18 k-points, bands at 1 k-point): 31 s on 4 vCPUs (AMD EPYC).", "BoltzTraP2, band interpolation and Boltzmann transport (36 atoms, 10 bands, 380 irreducible k-points): 4 s on 4 vCPUs (Intel Xeon).", "Together these used 83 vCPU-minutes."]}}